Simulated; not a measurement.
{"formula": "BaFe2As2", "space_group": "I4/mmm", "property": "orbital make-up of the electronic states", "method": {"name": "r²SCAN, with Löwdin's projections of the states", "program": "our DFT code", "known_error": "In our tests on 61 crystals, our DFT code and VASP agreed within 0.05 eV on a centre and 1 point on a share nine times in ten, but another choice of orbitals often changes a share by 10 to 60% of itself, and typically moves a centre by 0.1 eV, or by 0.3 for an early metal's d and 0.7 for a metal's p."}, "notes": ["Our DFT code projects the states on free atoms' orbitals, made orthogonal by Löwdin's method, and our own script averages over energy, so counts and shares are approximate.", "A shell's centre is the mean energy of the middle 80% of its filled states, over all its element's atoms, and its marks are the means around their 10% and 90% points. Its count includes its share of the bonds, so a formally empty shell has one too.", "Energies are from the Fermi level, and states are counted down to −12 eV, or −17 for Ba 5p, As 4s and As 4p. A shell may have gaps between its marks, so its centre is a mean and needn't be a level. Weight in a distant band can pull a mark far out, and the centre too.", "Densities of states are of both spins, and are converged to about 5%, except beside narrow peaks and in dips. Those at the Fermi level are averaged over about 0.1 eV, so beside a steep edge they take in its tail.", "The rest of the states lies in shells that aren't named, such as most elements' outer s, or in no orbital, as between the atoms. Most metals' empty p shells aren't projected on, so their neighbours' counts and shares take in part of that weight.", "The empty d shell of Ba is projected on for the shares, and not for the counts.", "The d shell of Ba is wide enough to take in part of the neighbours' states, so its weight at the Fermi level can be too high.", "These states are calculated without spin–orbit coupling, which would split Ba 5p.", "The remaining notes are on the crystal's structure and ground state.", "In square sheets of Fe in tetrahedra, r²SCAN gives moments that are too large, and often a gap. Real crystals with such sheets are mostly metals, with smaller moments or, as in FeSe and LiFeAs, no magnetic order.", "r²SCAN can give a metal moments that are too large, or that the real one lacks, and can choose the wrong order."], "caution": "The crystal's structure or ground state is in some doubt; see the notes after the results.", "structure": {"cell": {"a": 4.038, "c": 13.198}, "sites": [["Ba", "2a", 0, 0, 0], ["Fe", "4d", 0, 0.5, 0.25], ["As", "4e", 0, 0, 0.3546]], "relaxed_in": "r²SCAN", "starting_structure": "a measured one from the Crystallography Open Database"}, "values": {"filled_shells": {"Ba 5p": {"electrons_per_atom": 6.0, "centre_eV": -14.06, "lower_mark_eV": -14.5, "upper_mark_eV": -13.2}, "Fe 3d": {"electrons_per_atom": 6.7, "centre_eV": -2.91, "lower_mark_eV": -4.6, "upper_mark_eV": -0.7}, "As 4s": {"electrons_per_atom": 1.7, "centre_eV": -11.28, "lower_mark_eV": -12.2, "upper_mark_eV": -8.0}, "As 4p": {"electrons_per_atom": 4.4, "centre_eV": -3.26, "lower_mark_eV": -5.1, "upper_mark_eV": -1.1}}, "states_at_the_fermi_level_per_eV_per_atom": 0.086, "mean_states_per_eV_per_atom_in_ranges_from_the_fermi_level": {"−1.5 to 0 eV": 0.66, "−0.3 to 0 eV": 0.19, "0 to 0.3 eV": 0.087, "0 to 1.5 eV": 0.71}, "shares_at_the_fermi_level_percent": {"Fe 3d": 54, "As 4p": 19, "Ba 5d": 15, "As 4s": 2, "the rest": 9}, "states_at_the_fermi_level_per_eV_per_atom_of_its_element": {"Ba 5d": 0.062, "Fe 3d": 0.12, "As 4s": 0.005, "As 4p": 0.041}}, "ground_state": {"method": "r²SCAN", "program": "our DFT code", "energy_above_hull_meV_per_atom": 0, "magnetic_order": "antiferromagnetic"}, "notes_on_the_results": {"notes": ["Within 1.5 eV of the Fermi level the density of states, per eV and atom and averaged over about 0.1 eV, is highest (1.64) at +1.35 eV. Within 1.5 eV of the Fermi level it is lowest (0.069) at +0.10 eV.", "The remaining notes are on the crystal's structure and ground state.", "Its volume ends 5% larger than in the measured structure from which it began, which is beyond the usual error.", "In its magnetic order, a distortion strains the crystal by up to 2.2%, which is averaged out in the structure that is given."]}, "run_times": {"this_property": ["Our DFT code, r²SCAN single point with density of states, 2 runs (10 atoms, 7×7×7 k-mesh, 12×12×12 k-mesh for the density of states, spin-polarised): 61 s to 2.1 min each on 16 vCPUs.", "Of these, the runs added for the analysis of the shells used 34 vCPU-minutes.", "Of these, the runs added for the analysis of the Fermi level used 16 vCPU-minutes."]}}